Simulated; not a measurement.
{"formula": "CaZrO3", "space_group": "Pnma", "property": "relaxed structure and ground state", "method": {"name": "optB86b-vdW", "program": "VASP 6.6.1", "in_general": "The crystal is relaxed with density functional theory in VASP, a plane-wave PAW code, using optB86b-vdW, a nonlocal van der Waals functional, with spin. DFT starts from a learned potential's guess (PET-MAD or PET-OMat) where that lies near the starting structure, and from the starting structure too where the guess goes far. A few collinear magnetic orders are tried wherever a moment survives, and the relaxation keeps the starting symmetry unless such an order lowers it. All this is at 0 K, for perfectly ordered crystals, without zero-point energy, spin–orbit coupling or a Hubbard U. VASP gives the energies, forces and stresses, and our own optimiser moves the atoms and the cell, with the stress corrected for the finite cutoff."}, "structure": {"cell": {"a": 5.773, "b": 8.009, "c": 5.572}, "sites": [["Ca", "4c", 0.0526, 0.25, 0.486], ["Zr", "4a", 0, 0, 0], ["O", "4c", 0.4576, 0.25, 0.6095], ["O", "8d", 0.1993, 0.5581, 0.6964]], "relaxed_in": "optB86b-vdW", "starting_structure": "a measured one from the Crystallography Open Database", "before_relaxation": {"space_group": "Pnma", "cell": {"a": 5.759, "b": 8.007, "c": 5.583}, "sites": [["Ca", "4c", 0.0495, 0.25, 0.4878], ["Zr", "4a", 0, 0, 0], ["O", "4c", 0.4599, 0.25, 0.6044], ["O", "8d", 0.2, 0.5554, 0.6976]]}}, "values": {"volume_Å3_per_atom": 12.88, "density_g_per_cm3": 4.62, "formation_energy_eV_per_atom": -3.526, "band_gap_eV": 4.05, "least_direct_gap_eV": 4.05, "magnetic_order": "none"}, "measured": ["Measured at an unlisted temperature: a = 5.759 Å, b = 8.007 Å and c = 5.583 Å (Levin et al., Journal of Solid State Chemistry 175, 170, 2003; COD 1532747). The relaxed volume is 0.1% larger. In the measured cell, the relaxed fractional coordinates put every atom within 0.04 Å of its measured place."], "notes_on_the_results": {"notes": ["Relaxed CaZrO₃: space group Pnma, 20 atoms in the primitive cell, 12.88 Å³ per atom, 4.62 g/cm³", "Neighbours: Ca has 8 O at 2.32 to 2.86 Å [1 more O at 3.36 Å]. Zr has 6 O (4 at 2.10 and 2 at 2.11 Å) [ZrO₆ octahedron]. O1 has 2 Zr at 2.11 Å (144° apart) and 2 Ca at 2.32 and 2.44 Å. O2 has 2 Zr at 2.10 Å (145° apart) and 3 Ca (1 at 2.35, 1 at 2.65 and 1 at 2.86 Å). The shortest Ca–Zr distance is 3.27 Å and Ca–Ca 3.91 Å.", "Formation energy: −3.526 eV per atom, from fcc Ca (space group Fm-3m), hcp Zr (space group P6_3/mmc) and O₂ molecules.", "Magnetism: no moments survive from a start with parallel spins.", "Band gap (optB86b-vdW): 4.05 eV, direct, at Γ."]}, "run_times": {"this_calculation": ["VASP, optB86b-vdW single point, 2 runs (20 atoms): 65 s (24 k-points, spin-polarised, light settings) and 74 s (90 k-points) on 32 vCPUs (AMD EPYC).", "The learned potential PET-OMat, finite-difference Hessian to precondition DFT's relaxation (20 atoms): 10 s on 4 vCPUs (Intel Xeon).", "VASP, optB86b-vdW relaxation (20 atoms, 24 k-points, 3 steps): 2.0 min on 32 vCPUs (AMD EPYC).", "VASP, optB86b-vdW single point with band energies (20 atoms, 36 k-points, bands at 97 k-points): 3.3 min on 32 vCPUs (AMD EPYC).", "Together these used 4.1 vCPU-hours."]}}